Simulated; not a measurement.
{"conductor": "Ru (hcp)", "grain_boundary": "asymmetric 10.9° tilt boundary about [0001], (1 -2 1 0)/(1 -3 2 0)", "series": ["Asymmetric tilt boundaries about [0001] in Ru (hcp)"], "method_of_the_energies": "Plane-wave PAW DFT in our DFT code, at 0 K, without vibrations or spin–orbit coupling. The periodic cell has 428 atoms, and two boundaries about 24 Å apart, which an inversion makes alike. r²SCAN relaxed its atoms (to 0.015 eV/Å, on a coarser mesh, and without the program's test for saddles) and its third vector. The energies are single points on a mesh of 18 k-points in the whole zone, in a single layer along the normal, with a Gaussian smearing of 0.15 eV extrapolated to none, and with the search for lower electronic states on. Those in PBEsol and RPBE are on r²SCAN's structures, scaled evenly to each method's own bulk volume. The plane waves fade out smoothly around 450 eV in r²SCAN, 450 eV in PBEsol and 450 eV in RPBE. The boundary's energy is the excess over the perfect crystal, strained as each grain is, on the same k-points in the plane, so that much of their error cancels.", "method_of_the_resistance": "Landauer transmission at zero bias between two semi-infinite perfect crystals, from plane-wave PAW DFT in our DFT code, in r²SCAN, PBEsol and LAK (the meta-GGA of Lebeda, Aschebrock and Kümmel), all on one structure. The junction's potential comes from a slab of 482 atoms, with about 15 Å or more of each crystal, k-points that span 38 Å or more, a Gaussian smearing of 0.1 eV and no search for lower electronic states. Each crystal's potential comes from a bulk run of its own. The plane waves fade out smoothly around 450 eV in r²SCAN, 360 eV in PBEsol and 570 eV in LAK. The conductance per area, G, is averaged over the electrons' energies at 300 K, with the atoms at rest, and is summed over 50 inequivalent k-points in r²SCAN, on a fixed mesh of 12×8. With G₁ and G₂ the perfect crystals' ballistic conductances, the specific resistance is 1/G − (1/G₁ + 1/G₂)/2, a formula that takes the arriving electrons' directions to be randomised. 1 fΩ m² is 10⁻¹⁵ Ω m². The junction is one boundary of the periodic cell, cut midway to the next on each side, and not relaxed again. The program's second, refined self-consistent run was left out.", "structure_found_by": "Learned potentials only proposed the structures. 2 independent searches, and one more from their best, made 1,695 trials on the learned NEP89 and PET-MAD-XS, many with annealing, that varied the grains' slide and the boundary's number of atoms. The learned PET-MAD ranked the best. r²SCAN relaxed 5 candidates, and this is the lowest that ended soundly, as the relaxation's mesh ranked them. No larger repeat was tried, and the search kept the boundary to a layer about 10 Å thick.", "tests": "These tests began from our usual meshes, which have a single layer of k-points along the normal. We tested one randomly drawn high-angle boundary in each of nine conductors, in r²SCAN. Grains about 1.7 times as thick changed the energy by at most 3%. Outside MoSi2, they changed the resistance by 4% in Cu and by under 2% in the rest. In six, 18 Å of each crystal in place of 11, and a finer sum over k-points, each changed the resistance by under 1%. MoSi2's changed by 7% with a longer slab and by 2% with a finer sum. Searches twice as long, from other seeds, changed the energy by at most 1.9% for eight boundaries in elemental metals and eight in compounds, but two of their resistances by 5 and 9%. For one boundary each in CoAl, RhAl, IrAl, NiSi and NiSi2, 22 Å of each crystal in place of 15 changed the resistance by at most 0.4%, though a crystal's potential had strayed by up to 0.5 eV. On 15 ordered grain boundaries in 11 conductors, 25 Å of each crystal in the slab changed the resistance by at most 0.5%. As a second code, SIESTA with TBtrans repeated 21 of our smaller general boundaries and faults in PBEsol, on the same structures and by the same formula. Of those, 9 had guests, and all were drawn at random. Our DFT code's whole resistance differed from SIESTA's by a median 0.9%, and by at most 19%.", "lab_check": "This method missed its lab check. As a share of what measured polycrystals show for each boundary crossed, which is itself uncertain by up to twofold, the median resistance of three to five clean general boundaries was about 110% in Al, 30% in Cu and 30% in Ni. Against less certain measurements it was about 110% in Ag, 50% in Au and 90% in Mo. In Zn the search gave too few boundaries to compare. Earlier studies by this method missed too, as real boundaries in bulk metals resisted more than the calculated ones. These energies haven't been compared with measurements.", "geometry": {"chosen": "As one of a series of tilts about [0001], with unlike planes on the two sides.", "lower grain": {"plane": "(1 -2 1 0)", "along_x": "[0 0 0 -1]"}, "upper grain": {"plane": "(1 -3 2 0)", "along_x": "[0 0 0 -1]"}, "disorientation_deg": 11, "that_smallest_equivalent_rotation's_axis_from_the_boundary's_normal_deg": 90, "largest_strain_of_either_grain_in_the_plane_percent": 0.92, "r²SCAN_lattice_constants_A": [2.704, 2.704, 4.262]}, "doubts": ["Some of these results are doubtful; see the notes after them."], "energy_J_m2": {"r²SCAN": 1.56, "PBEsol": 1.63, "RPBE": 1.41}, "resistance": {"r²SCAN": {"specific_resistance_fOhm_m2": 0.352, "conductance_per_fOhm_m2": 0.9648, "perfect_crystal's_ballistic_conductance_per_fOhm_m2": {"lower grain": 1.44, "upper grain": 1.48}, "percent_of_channels_reflected": {"lower grain": 33.2, "upper grain": 34.8}, "percent_that_must_reflect_for_want_of_a_channel_at_the_same_wavevector_of_this_cell": {"lower grain": 3.0, "upper grain": 5.0}, "change_in_the_resistance_on_every_other_k_point_percent": 0.5}, "PBEsol": {"specific_resistance_fOhm_m2": 0.355, "conductance_per_fOhm_m2": 0.9586, "perfect_crystal's_ballistic_conductance_per_fOhm_m2": {"lower grain": 1.43, "upper grain": 1.47}, "percent_of_channels_reflected": {"lower grain": 33.2, "upper grain": 34.9}, "percent_that_must_reflect_for_want_of_a_channel_at_the_same_wavevector_of_this_cell": {"lower grain": 3.0, "upper grain": 5.0}, "change_in_the_resistance_on_every_other_k_point_percent": 0.2}, "LAK": {"specific_resistance_fOhm_m2": 0.352, "conductance_per_fOhm_m2": 0.9674, "perfect_crystal's_ballistic_conductance_per_fOhm_m2": {"lower grain": 1.45, "upper grain": 1.48}, "percent_of_channels_reflected": {"lower grain": 33.3, "upper grain": 34.8}, "percent_that_must_reflect_for_want_of_a_channel_at_the_same_wavevector_of_this_cell": {"lower grain": 2.0, "upper grain": 5.0}, "change_in_the_resistance_on_every_other_k_point_percent": 1.3}}, "its_range_across_methods_as_percent_of_their_mean": 0.7, "resistivity_that_one_such_boundary_across_a_line_every_10_nm_would_add_uOhm_cm": {"r²SCAN": 3.52, "PBEsol": 3.55, "LAK": 3.52}, "resistance_over_that_of_a_wall_that_scatters_every_electron_at_random": {"r²SCAN": 0.52, "PBEsol": 0.52, "LAK": 0.52}, "copper_by_the_same_methods": {"of": "the mean of six asymmetric high-angle grain boundaries", "specific_resistance_fOhm_m2": {"r²SCAN": 0.185, "PBEsol": 0.184, "LAK": 0.19}, "this_one's_over_that": {"r²SCAN": 1.9, "PBEsol": 1.9, "LAK": 1.9}}, "another_form_of_this_boundary": {"about": "In r²SCAN, the next form, as the relaxation's mesh ranked them.", "energy_J_m2": 1.57, "specific_resistance_fOhm_m2": 0.403}, "the_boundary": {"about": "In r²SCAN, against the perfect crystal with as many atoms. An atom is disturbed if its dozen or so nearest neighbours lie, as a root mean square, over 0.26 Å from their places on either side.", "repeat's_area_A2": 120.9, "excess_volume_A3_per_A2": 0.19, "disturbed_atoms_per_nm2": 14.9, "thickness_of_their_layer_A": 4.9, "change_in_pairs_within_3.24_A_per_nm2": {"Ru–Ru": -1.7}, "shortest_distances_A": {"Ru–Ru": {"here": 2.4, "in_the_bulk": 2.64}}, "roomiest_hole's_distance_to_its_atoms_A": {"here": 1.99, "in_the_bulk": 1.89}}, "structure": {"repeat_in_the_plane_A": [[8.5247, 0.0, 0.0], [0.0, 14.1798, 0.0]], "lower_crystal": {"fills_the_heights_below_A": 0.0, "vectors_A": [[-4.2624, 0.0, 0.0], [0.0, -4.7266, 0.0], [0.0, 2.3632, 1.3482]], "atoms_A": [["Ru", 5.328, 9.057, -0.674], ["Ru", 3.197, 9.849, 0.674]]}, "atoms_between_A": [["Ru", 3.197, 5.126, 0.655], ["Ru", 7.459, 5.126, 0.655], ["Ru", 5.328, 1.969, 0.656], ["Ru", 1.065, 1.969, 0.656], ["Ru", 3.197, 0.394, 0.671], ["Ru", 7.459, 0.394, 0.671], ["Ru", 5.328, 6.697, 0.674], ["Ru", 1.065, 6.697, 0.674], ["Ru", 5.328, 11.417, 0.692], ["Ru", 1.065, 11.417, 0.692], ["Ru", 7.46, 9.846, 0.695], ["Ru", 3.197, 9.846, 0.695], ["Ru", 3.197, 2.76, 1.998], ["Ru", 5.328, 4.336, 1.997], ["Ru", 1.065, 4.336, 1.997], ["Ru", 7.459, 2.76, 1.998], ["Ru", 5.328, 13.779, 2.021], ["Ru", 1.065, 13.779, 2.021], ["Ru", 3.197, 7.49, 2.032], ["Ru", 7.459, 7.49, 2.032], ["Ru", 7.459, 12.206, 2.038], ["Ru", 3.197, 12.206, 2.037], ["Ru", 1.065, 9.06, 2.047], ["Ru", 5.327, 9.06, 2.047], ["Ru", 1.065, 1.964, 3.343], ["Ru", 5.327, 1.964, 3.343], ["Ru", 3.197, 5.133, 3.345], ["Ru", 7.459, 5.133, 3.345], ["Ru", 3.197, 0.389, 3.362], ["Ru", 7.46, 0.389, 3.362], ["Ru", 5.327, 6.705, 3.381], ["Ru", 1.065, 6.705, 3.381], ["Ru", 1.065, 11.415, 3.393], ["Ru", 5.328, 11.415, 3.393], ["Ru", 3.197, 9.848, 3.403], ["Ru", 7.459, 9.848, 3.403], ["Ru", 1.065, 4.339, 4.672], ["Ru", 5.327, 4.339, 4.672], ["Ru", 3.197, 2.762, 4.675], ["Ru", 7.459, 2.762, 4.675], ["Ru", 5.328, 13.773, 4.712], ["Ru", 1.065, 13.773, 4.712], ["Ru", 3.196, 12.199, 4.744], ["Ru", 7.459, 12.199, 4.744], ["Ru", 3.197, 7.498, 4.746], ["Ru", 7.459, 7.498, 4.746], ["Ru", 5.328, 9.064, 4.761], ["Ru", 1.065, 9.064, 4.761], ["Ru", 3.197, 5.139, 6.01], ["Ru", 7.459, 5.139, 6.01], ["Ru", 5.327, 1.959, 6.016], ["Ru", 1.065, 1.959, 6.016], ["Ru", 3.196, 0.38, 6.049], ["Ru", 7.459, 0.38, 6.049], ["Ru", 5.327, 6.72, 6.103], ["Ru", 1.065, 6.72, 6.103], ["Ru", 5.327, 11.41, 6.11], ["Ru", 1.065, 11.41, 6.11], ["Ru", 3.196, 9.849, 6.126], ["Ru", 7.459, 9.849, 6.126], ["Ru", 5.327, 4.339, 7.314], ["Ru", 1.065, 4.339, 7.314], ["Ru", 3.196, 2.765, 7.333], ["Ru", 7.459, 2.765, 7.333], ["Ru", 5.327, 13.758, 7.402], ["Ru", 1.065, 13.758, 7.402], ["Ru", 7.459, 12.195, 7.457], ["Ru", 3.197, 12.195, 7.457], ["Ru", 3.197, 7.521, 7.489], ["Ru", 7.459, 7.521, 7.489], ["Ru", 5.328, 9.077, 7.502], ["Ru", 1.065, 9.077, 7.502], ["Ru", 7.459, 5.145, 8.638], ["Ru", 3.197, 5.145, 8.638], ["Ru", 5.327, 1.95, 8.671], ["Ru", 1.065, 1.95, 8.671], ["Ru", 3.197, 0.365, 8.73], ["Ru", 7.459, 0.365, 8.73], ["Ru", 1.065, 11.419, 8.845], ["Ru", 5.327, 11.419, 8.845], ["Ru", 3.196, 9.856, 8.878], ["Ru", 7.459, 9.856, 8.878], ["Ru", 5.328, 6.757, 8.879], ["Ru", 1.065, 6.757, 8.879], ["Ru", 1.065, 4.308, 9.902], ["Ru", 5.327, 4.308, 9.902], ["Ru", 7.458, 2.771, 9.962], ["Ru", 3.196, 2.771, 9.962], ["Ru", 5.327, 13.769, 10.103], ["Ru", 1.065, 13.769, 10.103], ["Ru", 7.459, 12.212, 10.196], ["Ru", 3.196, 12.212, 10.196], ["Ru", 5.328, 9.103, 10.278], ["Ru", 1.066, 9.103, 10.278], ["Ru", 7.459, 7.579, 10.283], ["Ru", 3.196, 7.579, 10.283], ["Ru", 7.459, 5.12, 11.179], ["Ru", 3.197, 5.12, 11.179], ["Ru", 1.065, 1.987, 11.309], ["Ru", 5.327, 1.987, 11.309], ["Ru", 7.459, 0.417, 11.41], ["Ru", 3.196, 0.417, 11.41], ["Ru", 5.328, 11.47, 11.625], ["Ru", 1.065, 11.47, 11.625], ["Ru", 5.328, 6.795, 11.675], ["Ru", 1.066, 6.795, 11.675], ["Ru", 3.197, 9.895, 11.698], ["Ru", 7.459, 9.895, 11.698], ["Ru", 5.326, 4.331, 12.466], ["Ru", 1.064, 4.331, 12.466], ["Ru", 7.458, 2.812, 12.575], ["Ru", 3.195, 2.812, 12.575], ["Ru", 1.065, 13.87, 12.81], ["Ru", 5.328, 13.87, 12.81], ["Ru", 7.459, 12.316, 12.944], ["Ru", 3.197, 12.316, 12.944], ["Ru", 5.33, 9.167, 13.188], ["Ru", 1.067, 9.167, 13.188], ["Ru", 3.199, 7.773, 13.266], ["Ru", 7.461, 7.773, 13.265], ["Ru", 3.191, 5.399, 13.643], ["Ru", 7.453, 5.399, 13.643], ["Ru", 5.327, 2.122, 13.934], ["Ru", 1.064, 2.122, 13.934], ["Ru", 3.196, 0.577, 14.083], ["Ru", 7.458, 0.577, 14.083], ["Ru", 5.327, 11.665, 14.39], ["Ru", 1.065, 11.665, 14.39], ["Ru", 3.196, 10.078, 14.588], ["Ru", 7.458, 10.078, 14.588], ["Ru", 1.064, 4.563, 14.97], ["Ru", 5.326, 4.563, 14.97], ["Ru", 5.327, 7.132, 15.121], ["Ru", 1.064, 7.132, 15.121], ["Ru", 3.196, 3.042, 15.143], ["Ru", 7.458, 3.042, 15.143], ["Ru", 1.065, 14.157, 15.507], ["Ru", 5.327, 14.157, 15.507], ["Ru", 7.458, 12.617, 15.687], ["Ru", 3.196, 12.617, 15.687], ["Ru", 3.197, 5.587, 16.087], ["Ru", 7.459, 5.587, 16.087], ["Ru", 1.065, 9.588, 16.177], ["Ru", 5.327, 9.588, 16.177], ["Ru", 3.196, 8.124, 16.452], ["Ru", 7.459, 8.124, 16.453], ["Ru", 1.065, 2.493, 16.543], ["Ru", 5.327, 2.493, 16.543], ["Ru", 7.458, 0.952, 16.746], ["Ru", 3.196, 0.952, 16.746], ["Ru", 1.064, 12.094, 17.17], ["Ru", 5.327, 12.094, 17.17], ["Ru", 3.196, 10.573, 17.429], ["Ru", 7.458, 10.573, 17.429], ["Ru", 1.065, 5.009, 17.498], ["Ru", 5.327, 5.009, 17.498], ["Ru", 3.196, 3.508, 17.717], ["Ru", 7.458, 3.508, 17.717], ["Ru", 1.064, 7.568, 17.999], ["Ru", 5.326, 7.568, 17.999], ["Ru", 1.064, 0.423, 18.198], ["Ru", 5.327, 0.423, 18.198], ["Ru", 3.195, 13.08, 18.419], ["Ru", 7.458, 13.08, 18.419], ["Ru", 7.458, 6.053, 18.588], ["Ru", 3.195, 6.053, 18.588], ["Ru", 5.326, 10.069, 18.938], ["Ru", 1.064, 10.069, 18.938], ["Ru", 1.065, 2.977, 19.148], ["Ru", 5.327, 2.977, 19.148], ["Ru", 3.196, 8.567, 19.242], ["Ru", 7.458, 8.567, 19.242], ["Ru", 3.196, 1.435, 19.402], ["Ru", 7.458, 1.435, 19.402], ["Ru", 5.326, 12.572, 19.893], ["Ru", 1.064, 12.572, 19.893], ["Ru", 1.064, 5.536, 20.04], ["Ru", 5.326, 5.536, 20.04], ["Ru", 3.196, 11.055, 20.173], ["Ru", 7.458, 11.055, 20.173], ["Ru", 3.196, 4.013, 20.316], ["Ru", 7.458, 4.013, 20.316], ["Ru", 5.326, 8.065, 20.771], ["Ru", 1.064, 8.065, 20.771], ["Ru", 1.064, 0.928, 20.857], ["Ru", 5.326, 0.928, 20.857], ["Ru", 3.196, 13.58, 21.104], ["Ru", 7.458, 13.58, 21.104], ["Ru", 3.196, 6.55, 21.18], ["Ru", 7.458, 6.55, 21.18], ["Ru", 5.326, 10.565, 21.668], ["Ru", 1.064, 10.565, 21.668], ["Ru", 5.327, 3.489, 21.766], ["Ru", 1.064, 3.489, 21.766], ["Ru", 7.458, 9.058, 21.981], ["Ru", 3.196, 9.058, 21.981], ["Ru", 7.458, 1.952, 22.038], ["Ru", 3.196, 1.952, 22.037], ["Ru", 5.326, 13.084, 22.578], ["Ru", 1.063, 13.084, 22.578], ["Ru", 5.326, 6.038, 22.653], ["Ru", 1.064, 6.038, 22.653], ["Ru", 3.196, 11.564, 22.865], ["Ru", 7.458, 11.564, 22.865], ["Ru", 7.458, 4.514, 22.942], ["Ru", 3.196, 4.514, 22.942], ["Ru", 1.063, 8.555, 23.485], ["Ru", 5.326, 8.555, 23.485], ["Ru", 5.326, 1.452, 23.499], ["Ru", 1.063, 1.452, 23.499], ["Ru", 7.458, 14.1, 23.769], ["Ru", 3.195, 14.1, 23.769], ["Ru", 3.195, 7.043, 23.826], ["Ru", 7.458, 7.043, 23.826]], "upper_crystal": {"fills_the_heights_above_A": 24.088, "vectors_A": [[-4.2624, 0.0, 0.0], [0.0, -7.0899, 0.0], [0.0, 2.5322, 0.8878]], "atoms_A": [["Ru", 5.326, 6.016, 22.607], ["Ru", 3.195, 7.025, 23.793]]}}, "notes_on_the_results": {"doubts": ["Fewer than two of the independent searches ended on a form that r²SCAN puts within 0.03 J/m² of this one, so a lower one may well exist.", "One or more candidates' relaxations gave no sound result.", "In r²SCAN another form, within 0.01 J/m² of this one, resists 14% more."]}, "run_times": ["r²SCAN relaxation of the bulk, in our DFT code (2 atoms): 11 s on 16 vCPUs (AMD EPYC).", "r²SCAN relaxation of the two strained crystals, in our DFT code (2 atoms): 21 s on one H100.", "search for the boundary's low forms, on the learned potentials NEP89, PET-MAD-XS and PET-MAD, 3 runs: 4,428 to 4,493 s each on 32 vCPUs (AMD EPYC).", "r²SCAN relaxation of a form of the boundary, in our DFT code, 5 runs (428 to 432 atoms): 26 to 82 s each on one H100.", "r²SCAN single points of the grains' perfect crystals, in our DFT code, 2 runs (2 atoms): 15 to 96 s each on 16 vCPUs (Intel Xeon).", "r²SCAN single point of the bicrystal, in our DFT code, 2 runs (428 atoms): 194 s each on one H100.", "PBEsol relaxation of the bulk, in our DFT code (2 atoms): 8 s on 16 vCPUs (AMD EPYC).", "PBEsol single point of the bicrystal, in our DFT code (428 atoms): 88 s on one H100.", "PBEsol single points of the grains' perfect crystals, in our DFT code (2 atoms): 41 s on 16 vCPUs (Intel Xeon 6975P-C).", "RPBE relaxation of the bulk, in our DFT code (2 atoms): 9 s on 16 vCPUs (AMD EPYC).", "RPBE single point of the bicrystal, in our DFT code (428 atoms): 95 s on one H100.", "RPBE single points of the grains' perfect crystals, in our DFT code (2 atoms): 44 s on 16 vCPUs (Intel Xeon 6975P-C).", "r²SCAN transmission in our DFT code, 2 runs (482 to 488 atoms): 443 to 510 s each on one H100.", "PBEsol transmission in our DFT code (482 atoms): 383 s on one H100.", "LAK transmission in our DFT code (482 atoms): 861 s on one H100."]}